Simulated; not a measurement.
{"material": "amorphous Zr₇₇Zn₁₃Nb₅Te₅ oxide", "nominal_atomic_percent": {"Nb": 1.73, "O": 65.46, "Te": 1.73, "Zn": 4.49, "Zr": 26.6}, "how_its_cells_were_made": "The learned potential PET-MAD-S 1.6 cooled 6 melts of about 100 atoms (starting temperature 3600 to 4300 K) at 80 to 94 K/ps, with its pressure corrected to DFT's, to 45% of their starting temperature, and then to 300 K in a few ps. VASP, in r²SCAN+rVV10 without spin, then relaxed each glass's atoms and volume at 0 K. Springs kept the hot anions from pairing. So fast a quench leaves more disorder than a real glass has, and the composition may really crystallise or unmix.", "cell": "Number 2 of 6. One cell's values scatter about the glass's.", "atoms_in_the_cell": {"Nb": 2, "O": 66, "Te": 1, "Zn": 5, "Zr": 27}, "structure": {"method": "A learned potential's quench, last relaxed in r²SCAN+rVV10 by our DFT code.", "cubic_cell_side_angstrom": 10.963, "positions_angstrom": {"Nb": [[10.54, 6.67, 10.77], [2.36, 10.51, 4.11]], "O": [[5.07, 3.26, 2.49], [1.28, 10.77, 5.55], [6.8, 1.35, 4.13], [6.17, 9.41, 4.43], [8.66, 9.17, 5.29], [1.93, 4.66, 7.72], [7.88, 6.23, 5.88], [2.65, 1.03, 7.58], [0.46, 3.42, 1.48], [0.13, 2.96, 8.99], [9.77, 9.45, 1.93], [1.92, 8.39, 7.2], [1.27, 9.68, 2.69], [4.06, 3.16, 5.31], [4.77, 0.81, 1.5], [6.0, 6.55, 0.48], [1.52, 10.16, 9.27], [3.07, 8.81, 4.68], [9.92, 3.85, 6.64], [3.91, 5.77, 2.26], [7.15, 10.91, 1.61], [1.86, 7.13, 3.08], [2.54, 3.64, 3.15], [7.18, 4.7, 1.99], [0.46, 4.96, 3.84], [10.92, 0.94, 10.92], [9.16, 0.65, 6.16], [3.27, 3.87, 0.59], [1.7, 5.93, 0.07], [3.38, 8.35, 10.93], [1.78, 1.16, 2.79], [2.74, 0.85, 0.07], [3.96, 0.51, 4.18], [6.43, 7.23, 8.24], [0.48, 6.69, 9.0], [7.36, 8.05, 2.42], [4.39, 9.35, 2.21], [8.78, 7.38, 0.06], [8.49, 10.46, 10.32], [1.26, 2.63, 5.54], [0.25, 8.42, 4.91], [5.99, 9.08, 10.72], [5.6, 6.67, 4.07], [8.63, 2.08, 9.56], [2.86, 2.87, 9.22], [10.06, 4.87, 10.31], [5.55, 0.6, 9.84], [10.23, 1.21, 3.27], [8.49, 2.38, 1.24], [0.12, 6.12, 6.32], [7.55, 2.82, 7.11], [10.8, 6.38, 1.66], [6.46, 3.95, 4.68], [6.09, 2.98, 10.83], [3.28, 6.0, 5.02], [10.73, 0.53, 8.13], [9.28, 3.56, 3.97], [6.06, 0.4, 6.62], [8.79, 5.68, 8.35], [3.34, 6.75, 8.83], [4.82, 2.94, 7.6], [4.07, 9.45, 8.81], [4.82, 5.14, 9.84], [0.26, 8.54, 10.67], [9.25, 6.86, 3.77], [9.91, 8.97, 7.91]], "Te": [[7.14, 5.61, 7.54]], "Zn": [[5.39, 10.59, 8.13], [7.49, 10.74, 5.49], [7.75, 6.38, 1.46], [2.65, 10.13, 7.37], [4.85, 2.45, 9.42]], "Zr": [[0.54, 2.83, 3.73], [4.55, 4.63, 4.06], [7.4, 7.75, 4.41], [2.84, 4.9, 9.65], [10.82, 4.95, 8.08], [10.32, 9.89, 6.23], [0.02, 0.15, 1.89], [2.02, 8.17, 9.39], [10.08, 2.95, 0.02], [7.57, 3.06, 3.14], [2.77, 2.95, 6.87], [5.08, 7.37, 9.82], [1.56, 1.29, 9.37], [10.86, 8.01, 2.96], [5.36, 4.63, 0.84], [10.29, 10.05, 9.49], [1.76, 5.25, 2.07], [4.24, 10.24, 0.12], [9.77, 5.28, 4.99], [7.28, 1.31, 10.86], [7.75, 9.16, 0.79], [5.96, 2.37, 6.06], [5.66, 10.86, 3.14], [4.01, 7.62, 3.23], [1.77, 7.16, 5.63], [9.35, 2.11, 7.56], [3.31, 2.21, 1.76]]}}, "density": {"method": "The volume that VASP's r²SCAN+rVV10 gave after the learned potential's quench.", "known_error": "It was 4% from the measured density (root mean square) in 45 oxide glasses and dense films.", "g_per_cm3": 5.24}, "thermal_conductivity": {"method": "Calculated by the harmonic theory of Allen and Feldman, in r²SCAN+rVV10 without spin, by our plane-wave PAW DFT code. That relaxed the cell's atoms again at its volume, to 0.003 eV/Å, and found its force constants by perturbation theory, at 500 eV and Γ. They were interpolated to 4×4×4 wavevectors, with the long-ranged forces of the Born charges. A mode's diffusivity sums its couplings to the others by the heat flux, and we gave that sum's delta function a Gaussian's standard deviation of 1.1 meV, which is four spacings of the lower half of the modes. The modes have Bose–Einstein statistics, and the structure is frozen at every temperature. Anharmonicity, the long free paths of sound waves, any electrons' heat and a film's interfaces are left out.", "known_error": "It usually reads low, and it failed its check on films. For about 55 bulk oxide glasses at room temperature, it gave a median 0.8 of the measured value, and 0.65 to 1.1 for eight in ten. About a quarter of those were measured as diffusivities, which we multiplied by our own heat capacities. For 19 oxide and nitride films the median was 0.8 too, but that range was 0.5 to 1.6, and it predicted the changes between one laboratory's films no better than assuming none. In–Zn and In–Ga–Zn oxides read 0.45 to 0.75, and no oxide of Hf or Zr could be checked. Other temperatures are nearly unchecked, and the cold values can be much lower still, as Si₃N₄'s was at 100 K.", "at_300_k_w_per_m_k": 0.928, "along_x_y_and_z_at_300_k_w_per_m_k": [0.909, 1.02, 0.856], "by_temperature_w_per_m_k": {"100 K": 0.452, "150 K": 0.637, "200 K": 0.77, "250 K": 0.863, "300 K": 0.928, "400 K": 1.01, "500 K": 1.05, "600 K": 1.08}}, "dielectric_response": {"method": "Perturbation theory in r²SCAN+rVV10 by our DFT code, on a shifted 2×2×2 mesh, with the ions' part from the harmonic modes at Γ. One soft mode can dominate that part in a cell.", "known_error": "These weren't themselves checked against measurements. In 356 oxide cells both constants were a median 2% above those of a method in VASP, whose static constant erred by about 25% against measured oxides. That one was 1.6 to 1.8 times too high for five of nine films with much La or Zr, and only 0.4 to 0.6 of the four highest measured constants, those of Nb₂O₅, SrTa₂O₆, LaLuO₃ and a bismuth borate.", "electronic_dielectric_constant": 4.51, "static_dielectric_constant": 20.4, "mean_born_charges_e": {"Nb": 5.73, "O": -2.51, "Te": 3.69, "Zn": 2.15, "Zr": 5.17}}, "run_times": ["r²SCAN+rVV10 relaxation, perturbation theory with a field and Allen–Feldman sums in our DFT code (101 atoms): 523 s on 16 vCPUs (AMD EPYC)."]}